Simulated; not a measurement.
{"formula": "C18H18N2", "space_group": "P-1", "property": "spin–orbit splittings at the band edges", "method": {"name": "r²SCAN with spin–orbit coupling", "program": "dft", "known_error": "In our tests on 11 semiconductors with no atom heavier than tellurium, r²SCAN's split-off energies were typically 5% under the measured ones (in Carrier and Wei, arXiv:cond-mat/0403409), while its gaps are usually too narrow, and its spin splittings have had only one test against measurement (Sakano et al., arXiv:1205.3005)."}, "notes": ["The bands, and so the gap, were made self-consistent with spin–orbit coupling, with no atom moved.", "The crystal has an inversion, which with time reversal keeps every level twofold, so no band's spins are split.", "Coordinates of k are in the reciprocal axes of the conventional cell.", "The remaining notes are on the crystal's structure and ground state.", "In a crystal of molecules, the gap in r²SCAN+rVV10 was typically 35 to 45% narrower than by G₀W₀ in our tests."], "structure": {"cell": {"a": 6.051, "b": 6.231, "c": 9.466, "alpha": 101.47, "beta": 100.55, "gamma": 92.02}, "sites": [["C", "2i", 0.0445, 0.3437, 0.3839], ["C", "2i", 0.0924, 0.1832, 0.2664], ["C", "2i", 0.1255, 0.7059, 0.5411], ["C", "2i", 0.1383, 0.0468, 0.168], ["C", "2i", 0.1708, 0.5488, 0.4248], ["C", "2i", 0.2588, 0.9235, 0.5861], ["C", "2i", 0.2865, 0.469, 0.9289], ["C", "2i", 0.354, 0.5985, 0.3462], ["C", "2i", 0.4131, 0.2932, 0.9532], ["H", "2i", 0.1123, 0.4425, 0.8704], ["H", "2i", 0.1817, 0.9278, 0.0806], ["H", "2i", 0.173, 0.0455, 0.6513], ["H", "2i", 0.2877, 0.9847, 0.4903], ["H", "2i", 0.3122, 0.7321, 0.2887], ["H", "2i", 0.3411, 0.1249, 0.9142], ["H", "2i", 0.3822, 0.4553, 0.2665], ["H", "2i", 0.4248, 0.9098, 0.652], ["H", "2i", 0.5128, 0.653, 0.4234], ["N", "2i", 0.3728, 0.6764, 0.9756]], "relaxed_in": "r²SCAN+rVV10", "starting_structure": "a measured one from the Crystallography Open Database"}, "values": {"r²SCAN_gap_without_the_coupling_eV": 2.64, "r²SCAN_gap_with_the_coupling_eV": 2.64, "valence_top_at": "zone-boundary point k = (0, 0, 0.5)", "conduction_bottom_at": "near k = (0.08, 0.08, 0.17)", "valence_spin_splitting_meV": 0, "valence_spin_splitting_coefficient_α_eV_Å": 0, "conduction_spin_splitting_meV": 0, "conduction_spin_splitting_coefficient_α_eV_Å": 0}, "ground_state": {"method": "r²SCAN+rVV10", "program": "dft", "energy_above_hull_meV_per_atom": 254, "magnetic_order": "none"}, "notes_on_the_results": {"notes": ["Without the coupling, neither edge is a threefold level that lies clear of the other bands, so no split-off energy is given.", "The remaining notes are on the crystal's structure and ground state.", "Its volume ends 8% smaller than in the measured structure from which it began. The calculation leaves out thermal and zero-point expansion."]}, "run_times": {"this_property": ["r²SCAN single point, 2 runs (38 atoms): 5 s (36 k-points) and 7 s (120 k-points) on 16 vCPUs (AMD EPYC).", "r²SCAN single point with band energies, 3 runs (38 atoms, 36 k-points): from 6 s (bands at 29 k-points) to 12 s (bands at 145 k-points) on 16 vCPUs (AMD EPYC), summing to 24 s.", "r²SCAN+SOC single point with band energies (38 atoms, 36 k-points, with a search for the band edges over many further k-points): 16 s on 16 vCPUs (AMD EPYC).", "Together these used 14 vCPU-minutes."]}}